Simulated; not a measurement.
{"formula": "Mg3CrH8", "space_group": "P2_12_12_1", "property": "refractive index and optical absorption", "method": {"name": "r²SCAN by independent particles, moved to HSE06's gap, without excitons, local fields, phonons or spin–orbit coupling", "program": "dft", "known_error": "In our tests on 54 crystals with direct gaps over 1.2 eV, it missed the refractive index measured below the gap by 3% on average, while Abbe numbers were about a quarter too high, and absorption near the edge was often only half the measured."}, "notes": ["The onsets share the error of HSE06's gap. In our tests on eight compounds of Cr, Fe, Co or Ni without moments, HSE06's gap was always wider than the measured one, by 0.5 to 2.3 eV, about as much as it lay above plain r²SCAN's.", "Coordinates of k are in the reciprocal axes of the conventional cell.", "The remaining notes are on the crystal's structure and ground state.", "The gap in r²SCAN is typically 20 to 30% too narrow, by our tests."], "structure": {"cell": {"a": 4.754, "b": 8.504, "c": 9.53}, "sites": [["Mg", "4a", 0.1761, 0.1166, 0.0425], ["Mg", "4a", 0.2524, 0.4225, 0.1954], ["Mg", "4a", 0.2547, 0.7632, 0.1121], ["Cr", "4a", 0.2385, 0.096, 0.3264], ["H", "4a", 0.0011, 0.4247, 0.56], ["H", "4a", 0.0242, 0.0885, 0.4627], ["H", "4a", 0.0459, 0.6189, 0.2749], ["H", "4a", 0.0498, 0.792, 0.7329], ["H", "4a", 0.1134, 0.0118, 0.6981], ["H", "4a", 0.1622, 0.9078, 0.3508], ["H", "4a", 0.1891, 0.2813, 0.3788], ["H", "4a", 0.2116, 0.6753, 0.5122]], "relaxed_in": "r²SCAN", "starting_structure": "a calculated one from the Open Quantum Materials Database"}, "values": {"refractive_index_at_long_wavelengths": 2.19, "electronic_permittivity": 4.79, "refractive_index_at_589_nm": 2.28, "refractive_index_at_589_nm_by_polarisation": {"along a": 2.25, "along b": 2.3, "along c": 2.29}, "birefringence_at_long_wavelengths": 0.045, "birefringence_at_589_nm": 0.057, "abbe_number": 16, "onset_of_direct_absorption_at_1_per_μm_eV": 3.39, "onset_above_band_gap_eV": 0.11, "onset_of_direct_absorption_at_10_per_μm_eV": 3.65, "direct_absorption_at_589_nm_per_μm": 0, "efficiency_of_an_ideal_solar_cell_0.5_μm_thick_by_direct_absorption_percent": 1.8}, "ground_state": {"method": "r²SCAN", "program": "dft", "energy_above_hull_meV_per_atom": 0, "magnetic_order": "none"}, "notes_on_the_results": {"notes": ["Every transition is moved up by 1.18 eV, which makes the least direct gap 3.32 eV, as in HSE06. The band gap in HSE06 is 3.28 eV, and without phonons nothing is absorbed between the two.", "The transition across r²SCAN's least direct gap, at a point near k = (0.47, 0.36, 0.06), is weak: its Kane energy 2|p|²/m is 0.01 eV, as a mean over polarisations (0.01 along a, 0.02 along b and 0.01 along c). Several states lie at each end, and the Kane energy is summed over those at one end. The first transition at that point whose mean Kane energy is 1 eV or more lies 3.07 eV higher.", "The polarisations' onsets lie close together: their spread, from where one reaches 1 per μm to where all do, is 0.04 eV.", "Up to 10 eV, the mean ε₂, smoothed by 0.1 eV, has peaks of 2.5 at 4.5 eV and 8.2 at 8.0 eV."]}, "run_times": {"this_property": ["HSE06 single point with band energies (48 atoms, 45 k-points, bands at 12 k-points): 2.4 min on 16 vCPUs (Intel Xeon).", "r²SCAN single point with independent-particle optics (48 atoms, 54 k-points, 227 bands, k·p interpolation between the k-points): 68 s on 16 vCPUs (Intel Xeon).", "r²SCAN single point with independent-particle optics (48 atoms, 54 k-points, 1 k-point for the optics, 80 empty bands): 30 s on 16 vCPUs (Intel Xeon).", "Together these used 65 vCPU-minutes."]}}